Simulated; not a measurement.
{"formula": "Sc2Zr2Ir3", "space_group": "R-3m", "property": "electric field gradients and quadrupole couplings", "method": {"name": "r²SCAN", "program": "dft", "known_error": "These runs use's own PAW data, which differ from the ground state's."}, "notes": ["The gradients are for atoms at rest. Vzz is the tensor's principal value of largest size. A coupling is the size of eQVzz/h, for the isotope's tabulated quadrupole moment Q (Stone, IAEA, INDC(NDS)-0833, 2021). A site's number counts its element's sites in the structure's order.", "Spin–orbit coupling is left out, which can move the gradients at and beside Ir. In our tests it moved some heavy elements' by next to nothing, and Bi's in Bi₂Se₃ by over half."], "caution": "Some of these results are doubtful; see the notes after them.", "structure": {"cell": {"a": 4.574, "c": 22.325}, "sites": [["Sc", "6c", 0, 0, 0.1294], ["Zr", "6c", 0, 0, 0.3802], ["Ir", "3a", 0, 0, 0], ["Ir", "6c", 0, 0, 0.2536]], "relaxed_in": "r²SCAN", "starting_structure": "a calculated one from the Alexandria database"}, "values": {"sites": {"Sc": {"Vzz_1e21_V_per_m2": -3.93, "asymmetry": 0.0, "isotope": "45Sc", "quadrupole_coupling_size_MHz": 20.9, "highest_NQR_line_MHz": 4.48}, "Zr": {"Vzz_1e21_V_per_m2": 7.01, "asymmetry": 0.0, "isotope": "91Zr", "quadrupole_coupling_size_MHz": 29.8, "highest_NQR_line_MHz": 8.95}, "Ir1": {"Vzz_1e21_V_per_m2": -4.75, "asymmetry": 0.0, "Vzz_axis": "along c (towards a neighbouring Sc)", "isotope": "191Ir", "quadrupole_coupling_size_MHz": 93.7, "highest_NQR_line_MHz": 46.9}, "Ir2": {"Vzz_1e21_V_per_m2": -3.3, "asymmetry": 0.0, "Vzz_axis": "along c (along its bonds to Sc and Zr)", "isotope": "191Ir", "quadrupole_coupling_size_MHz": 65.1, "highest_NQR_line_MHz": 32.6}}}, "ground_state": {"method": "r²SCAN", "program": "dft", "energy_above_hull_meV_per_atom": 0, "magnetic_order": "none"}, "notes_on_the_results": {"notes": ["By Löwdin's projections in the DFT code, Ir1's d orbitals hold 8.03 electrons, and dxy + dx²−y² − (dxz + dyz)/2 − dz² is −0.05, with z along the axis of Vzz; Ir2's d orbitals hold 8.06 electrons, and dxy + dx²−y² − (dxz + dyz)/2 − dz² is 0.00, with z along the axis of Vzz. These counts move charge from anions to cations, so they compare only between sites with like neighbours, and to about 0.03 electron. A positive imbalance makes Vzz more positive, but uneven p orbitals, which aren't counted, often outweigh it.", "The gradient at Ir1 and Ir2 is less sure than the known error says.", "At Sc and Zr, a coarser mesh of k-points may change the gradient by up to a quarter, or by 0.04 × 10²¹ V/m² where it is small."]}, "run_times": {"this_property": ["r²SCAN single point with electric field gradients (7 atoms, 2,916 k-points): 2.5 min on 4 vCPUs (Intel Xeon).", "r²SCAN single point with electric field gradients on a coarser k-mesh as a check (7 atoms, 1,372 k-points): 91 s on 4 vCPUs (Intel Xeon).", "r²SCAN single point (7 atoms, 864 k-points): 15 s on 4 vCPUs (AMD EPYC).", "Together these used 17 vCPU-minutes."]}}